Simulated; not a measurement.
{"formula": "Sr4ZnTi3O12", "space_group": "Im-3m", "property": "relaxed structure and formation energy", "method": {"name": "r²SCAN", "program": "dft", "known_error": "On oxides and halides in our tests, it missed measured formation enthalpies by 0.07 eV per atom and volumes by 1% on average. Its competing phases and elements may have used any of our builds. Put on one zero, their energies agreed within 0.13 meV per atom in nine of ten, but about one magnetic run in fifty ended in another state."}, "notes": ["A learned potential took the relaxation's first steps, and DFT finished it. No distortion of lower symmetry was looked for, except any that an order of spins or orbitals brings, so the crystal may be unstable against one.", "The hull is built from a list of measured and predicted phases of these elements, in the same method. Most of those were relaxed by a learned potential and then loosely by DFT, which in a few left the potential's cell as it was.", "In our tests the cohesive energies of 22 transition metals missed by 0.4 eV per atom on average, and a compound carries its elements' errors in proportion.", "The states at the Fermi level are averaged over about 0.1 eV.", "A label such as O1 counts that element's sites, in the structure's order.", "The formation energy is relative to fcc Sr (ferromagnetic in r²SCAN, unlike the real metal; the moments lower that metal by about 8 meV per Sr atom), hcp Zn, ω-Ti (lower in r²SCAN than its usual form) and O₂ molecules.", "Our list of phases has no other structure of this formula, so none was compared.", "r²SCAN can give a metal moments that are too large, or that the real one lacks, and can choose the wrong order."], "caution": "Some of these results are doubtful; see the notes after them.", "structure": {"cell": {"a": 7.841}, "sites": [["Sr", "8c", 0.25, 0.25, 0.25], ["Zn", "2a", 0, 0, 0], ["Ti", "6b", 0, 0.5, 0.5], ["O", "12d", 0.25, 0, 0.5], ["O", "12e", 0.2567, 0, 0]], "relaxed_in": "r²SCAN", "before_relaxation": {"source": "a calculated one from the Alexandria database", "space_group": "Im-3m", "cell": {"a": 7.93}, "sites": [["Sr", "8c", 0.25, 0.25, 0.25], ["Zn", "2a", 0, 0, 0], ["Ti", "6b", 0, 0.5, 0.5], ["O", "12d", 0.25, 0, 0.5], ["O", "12e", 0.2581, 0, 0]]}}, "values": {"formation_energy_eV_per_atom": -2.99, "energy_above_hull_meV_per_atom": 78, "cohesive_energy_eV_per_atom": 5.83, "band_gap_eV": 0.0, "states_at_fermi_level_per_eV_per_atom": 0.33, "unenhanced_sommerfeld_coefficient_mJ_per_K2_per_mol_of_atoms": 0.79, "density_g_per_cm3": 5.18, "volume_Å3_per_atom": 12.05, "magnetic_order": "ferromagnetic", "kind_of_order_is_decided_in_this_method": true, "net_moment_μB_per_formula_unit": 1.99, "dimensions_of_bonding": 3, "is_polar": false, "nearest_neighbours_Å": {"Ti–O": 1.91, "Zn–O": 2.01, "Sr–O": 2.77}, "neighbours": {"Sr": "12 O at 2.77 Å [SrO₁₂ cuboctahedron]", "Zn": "6 O at 2.01 Å [ZnO₆ octahedron]", "Ti": "6 O (2 at 1.91 and 4 at 1.96 Å) [TiO₆ octahedron]", "O1": "2 Ti at 1.96 Å (180° apart) and 4 Sr at 2.77 Å", "O2": "1 Ti at 1.91 Å, 1 Zn at 2.01 Å (Ti–O–Zn 180°) and 4 Sr at 2.77 Å"}, "shortest_distances_of_other_pairs_Å": {"Sr–Zn": 3.4, "Sr–Ti": 3.4, "Sr–Sr": 3.92, "Zn–Ti": 3.92, "Ti–Ti": 3.92}, "lowest_mixture_of_other_formulas": [{"formula": "SrTiO3", "space_group": "I4/mcm", "share_of_atoms": 0.75, "formation_energy_eV_per_atom": -3.454, "structure_is_from": "the Materials Project"}, {"formula": "SrO2", "space_group": "C2/c", "share_of_atoms": 0.15, "formation_energy_eV_per_atom": -2.097, "structure_is_from": "OQMD"}, {"formula": "ZnO", "space_group": "P6_3mc", "share_of_atoms": 0.1, "formation_energy_eV_per_atom": -1.636, "structure_is_from": "the Materials Project"}], "energy_above_that_mixture_meV_per_atom": 78}, "notes_on_the_results": {"notes": ["Through its 12 O, Sr shares faces with 6 Sr, 2 Zn and 6 Ti, and corners with 12 Sr. Through its 6 O, Zn shares faces with 8 Sr, and corners with 6 Ti. Through its 6 O, Ti shares faces with 8 Sr, and corners with 2 Zn and 4 Ti (Ti–O–Ti 180°).", "The SrO₂ in the mixture lies 9 meV per atom below a measured form, which is in space group I4/mmm (COD 1010114).", "Its largest moments lie on anions, and r²SCAN could have missed a gap that needs a distortion, or an order of the orbitals or charges.", "Its Fermi level lies about 0.6 eV below a gap of about 2.5 eV, with 2 holes between them for every 20 atoms. The crystal's carriers and moments are those of holes in its anions' p bands. A functional without exact exchange spreads such holes too far, and so can a hybrid on the same symmetric structure. A real crystal would probably trap them, on single anions or in bonds between two, and not be a magnetic metal."]}, "run_times": {"relaxation_and_ground_state": ["The learned potential PET-MAD, first guess at the structure, which DFT may not use (20 atoms): 20 s on 4 vCPUs (AMD EPYC).", "r²SCAN single point, 9 runs (20 atoms): from 10 s (5×5×5 k-mesh, light settings) to 38 s (5×5×5 k-mesh, spin-polarised, light settings) on 4 vCPUs (Intel Xeon), summing to 3.1 min.", "r²SCAN single point, 7 runs (spin-polarised): from 9 s to 32 s (both of those: 40 atoms, 54 k-points, light settings) on 16 vCPUs, summing to 1.9 min.", "r²SCAN relaxation (20 atoms, 6×6×6 k-mesh, spin-polarised, 5 steps): 18 s on 16 vCPUs (Intel Xeon).", "r²SCAN single point with band energies, 2 runs (20 atoms, 8×8×8 k-mesh, spin-polarised): 12 s (bands at 11 k-points) and 16 s (bands at 50 k-points) on 16 vCPUs (AMD EPYC).", "Together these used 56 vCPU-minutes."]}}